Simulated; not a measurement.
{"formula": "NbRhPtCu", "space_group": "I-4m2", "property": "plasma frequency and Fermi velocity", "method": {"name": "r²SCAN", "program": "The DFT code and BoltzTraP2 26.3.1", "known_error": "In our tests on 28 metals, its plasma frequencies missed the measured ones by 13% in the median and were mostly too high, most of all in the magnets Fe and FeSn, at 1.7 and 2.6 times the measured."}, "notes": ["BoltzTraP2 interpolated the bands from 301 irreducible k-points. The sums over the Fermi surface are at 300 K, without spin–orbit coupling. The plasma frequency is Drude's, unscreened. All electrons are taken to have one mean free path λ, which isn't calculated. Correlations that make electrons heavier are left out."], "structure": {"cell": {"a": 3.934, "c": 7.481}, "sites": [["Nb", "2a", 0, 0, 0], ["Rh", "2c", 0, 0.5, 0.25], ["Pt", "2d", 0, 0.5, 0.75], ["Cu", "2b", 0, 0, 0.5]], "relaxed_in": "r²SCAN", "starting_structure": "a calculated one from the Alexandria database"}, "values": {"plasma_frequency_eV": 5.19, "rms_fermi_velocity_1e5_m_per_s": 6.03, "resistivity_times_mean_free_path_1e-16_ohm_m2": 11.3, "lowest_plasma_frequency_eV": 4.65, "highest_plasma_frequency_eV": 6.12, "resistivity_times_mean_free_path_along_best_axis_1e-16_ohm_m2": 8.05, "resistivity_times_mean_free_path_along_worst_axis_1e-16_ohm_m2": 14.2}, "ground_state": {"method": "r²SCAN", "program": "dft", "energy_above_hull_meV_per_atom": 0, "magnetic_order": "none"}, "notes_on_the_results": {"notes": ["The plasma frequency is 4.65 eV in the ab plane and 6.12 along c, with a root mean square of 5.19. On their own k-mesh, these sums have 0.41 states per eV and atom at the Fermi level.", "The resistivity times λ is 14.2 × 10⁻¹⁶ Ω m² in the ab plane and 8.05 along c, with a harmonic mean of 11.3."]}, "run_times": {"this_property": ["r²SCAN single point with band energies, 3 runs (4 atoms, 800 k-points): from 13 s (bands at 163 k-points) to 16 s (bands at 301 k-points) on 4 vCPUs (AMD EPYC), summing to 44 s.", "BoltzTraP2, band interpolation and Boltzmann transport, 2 runs (4 atoms, 4 bands): 8 s (163 irreducible k-points) and 8 s (301 irreducible k-points) on 4 vCPUs (AMD EPYC).", "Together these used 4.0 vCPU-minutes."]}}